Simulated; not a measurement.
{"formula": "Hf2N2Se", "space_group": "P6_3/mmc", "property": "large polarons", "method": {"name": "r²SCAN, by Fröhlich's model and Feynman's solution of it, from the band masses, the Born charges and the vibrations at Γ", "program": "our DFT code", "known_error": "In our tests on six simple semiconductors and halides, the electrons' coupling lay within 20% of the value that follows from measurements in five (listed by Devreese, arXiv:cond-mat/0004497) and was half of it in CuCl (whose measured phonon we took from memory), and holes, edges of d or f bands and compounds of Pb, Bi or Po weren't tested."}, "notes": ["Spin–orbit coupling is left out. Where an edge is made of the levels of Hf or Se, other than s levels, it can change that carrier's mass severalfold, and the other values change with the mass.", "Masses are in electron masses, at the polar phonons' energy from each band edge, and α is the Fröhlich coupling. The model leaves out short-range forces, which can trap a carrier whatever its α."], "caution": "Some of these results are doubtful; see the notes after them.", "structure": {"cell": {"a": 3.616, "c": 13.185}, "sites": [["Hf", "4f", "1/3", "2/3", 0.0981], ["N", "4f", "1/3", "2/3", 0.5659], ["Se", "2b", 0, 0, 0.25]], "relaxed_in": "r²SCAN", "starting_structure": "a calculated one from the Open Quantum Materials Database"}, "values": {"electron_frohlich_coupling": 0.738, "electron_polaron_binding_meV": 42, "electron_polaron_mass_m_e": 0.49, "hole_frohlich_coupling": 0.735, "hole_polaron_binding_meV": 42, "hole_polaron_mass_m_e": 0.5, "mean_longitudinal_polar_phonon_meV": 56}, "ground_state": {"method": "r²SCAN", "program": "our DFT code", "energy_above_hull_meV_per_atom": 0, "magnetic_order": "none"}, "notes_on_the_results": {"notes": ["ε∞ is 8.58 and ε₀ is 21.1, and 1/ε∞ − 1/ε₀, as a mean over directions, is 0.0683. The longitudinal polar modes that screen most lie between 23 and 82 meV. One mean stands for them only roughly.", "Electrons, at K: the conductivity mass is 0.43, and α uses ⟨√m⟩² = 0.44. Summed over the polar modes, α is 0.74, and with a mean phonon of 56 meV the length √(ħ/2mω) is 12.4 Å. The polaron is bound by 41.8 meV, and its mass is 0.49.", "Holes, at Γ: the conductivity mass is 0.43, and α uses ⟨√m⟩² = 0.45. Summed over the polar modes, α is 0.74, and with a mean phonon of 57 meV the length √(ħ/2mω) is 12.2 Å. The polaron is bound by 42.2 meV, and its mass is 0.50.", "With so narrow a calculated gap, ε∞ and a light band's mass can be far off, and the polarons' values with them.", "The remaining notes are on the crystal's structure and ground state.", "An estimate puts this formula's other structure higher. It rests on a stored DFT result in VASP's r²SCAN+rVV10, shifted by a fit to the scale of our DFT code's r²SCAN. Only the shift depends on a structure that a learned potential relaxed.", "At its size, the gap in r²SCAN is typically 20 to 40% too narrow, by our tests, and can be under half the real one."]}, "run_times": {"this_property": ["Our DFT code, r²SCAN DFPT Γ-point phonons, permittivity and Born charges with their ground state (10 atoms, 128 k-points, further k-points of its own for the field's response): 25 s on 16 vCPUs (AMD EPYC).", "Our DFT code, r²SCAN single point with band energies, 3 runs (10 atoms, 98 k-points): from 6 s (bands at 1 k-point) to 11 s (bands at 57 k-points) on 4 vCPUs (AMD EPYC), summing to 27 s.", "Together these used 8.5 vCPU-minutes."]}}